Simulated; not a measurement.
{"material": "amorphous SiO₂/largely crystalline HfO₂ with an oxide layer of Ce, at 3.6×10¹⁴ cations/cm²", "family": "thinner and thicker dipole layers between amorphous silica and largely crystalline hafnia", "design": {"dopant": "Ce", "codopant": null, "share": 50, "cations": 4}, "added_cations_1e14_per_cm2": {"Ce": 3.63}, "method": "Learned potentials made this structure. NEP89 quenched the two films, and PET-MAD relaxed them, and then, with every mass set to 25 u, melted the middle of the stack at 5000 K, held it at 3200 K for 4.5 ps, cooled it to 1400 K in 9 ps and then to 100 K, and relaxed it. r²SCAN at 500 eV (PAW, Γ point, dipole correction) then relaxed it for up to 12 steps, towards 0.12 eV/Å. Atoms tagged 0 stayed where the potentials put them, and those tagged 2 moved as one body. The undoped stacks' and crystalline oxides' values were calculated beforehand in the DFT code, with the same PAW files. A threshold shift is the vacuum step of a blank, which is the same stack with a layer of HfO₂, less this stack's. The blank's layer has as many cations as this one. What HSE06 adds to the blank is taken from a blank with eight. No cell was tested for whether bonds still join the silica to the hafnia.", "check_against_measurements": "At this dose the method failed its check. With La, Al and Y, mean shifts from the blank were 0.165 V off, where predicting no shift gives 0.166, though the three came out in the measured order. From the stack with no layer, which wasn't the check's zero, they were 0.05 V off. The measured values were interpolated or scaled from other doses, and the other elements and quantities are unchecked at this one. No measured shift was compared for Ce.", "limits": "There is no silicon channel, gate metal or fixed charge, and the layer was put at the interface by hand. The potentials have no explicit long-range electrostatics. PET-MAD's energies favour large dipoles more than r²SCAN's do, so it probably exaggerates differences between layers. The slab's free faces can set its gap. The melt's height is fixed by an assumed volume for each oxide, which the added thickness mostly repeats.", "note": "This is one small glass. Its step scatters from glass to glass by 0.6 to 1.2 V, depending on the layer, so only the mean of many is a prediction. A state's shares are as the DFT code divides it among the atoms, and another division would give other shares.", "zero_of_the_shifts": "The blank only adds HfO₂ to HfO₂, which should shift nothing, yet its vacuum step lies 0.21 ± 0.05 V from that of the stack with no layer, for an unknown cause. So the zero of these shifts is unsure by about that much, and those from the blank were mostly more negative than the measured ones.", "threshold_shift_of_all_cells_V": {"mean": -0.343, "standard_error": 0.061, "cells": 125, "mean_from_the_stack_with_no_layer": -0.133}, "r2SCAN": {"vacuum_step_hafnia_less_silica_eV": -1.637, "slab_gap_eV": 1.971, "highest_filled_state_shares": {"O": 0.95, "Si": 0.03, "Hf": 0.0, "Ce": 0.02}, "lowest_empty_state_shares": {"O": 0.03, "Si": 0.0, "Hf": 0.0, "Ce": 0.97}, "threshold_shift_V": 0.464, "largest_force_left_eV_per_angstrom": 0.105, "dopants": {"Ce": {"effective_coordination_number": 4.73, "oxygen_bond_angstrom": 2.212, "share_of_its_oxygens_on_Si": 0.6, "share_of_its_oxygens_on_Hf": 0.33}}, "Si_O_Si_bridges": 42, "oxygens_on_one_Si": 12, "O_O_bonds": 0}, "structure_from_the_learned_potentials": {"cell_angstrom": [10.5, 10.5, 28.0], "elements": "O Si O Si O O O Si O O Si Si O O Si Si O Si O Si O O O O O O Si O O Si Si O Si O O O O O O O O O Si O Si Si Si Si O O O O O O O O Si Si O O O O Si Si O O Si O O O O Si O O Hf O Hf O O O O O O O Hf Hf O Hf O O O O O O O O O O O Hf O Hf O O O Hf Hf O Hf O Hf O O O O Hf O O O O O Hf Hf Hf O Hf O Hf O O O O O Hf Hf O Hf Hf Hf O Hf O Hf O Ce O Ce O Ce O O O O Ce O O", "tags": "100110101110011100010110001110011100100000011001011110001000101100111110121121111111111222122111222222212111222122212121222111112221211222211122111111111111", "positions_angstrom": [[6.644, 6.537, 12.865], [8.084, 5.656, 6.6], [2.458, 1.23, 7.796], [8.936, 8.854, 14.114], [3.851, 5.909, 9.861], [4.621, 7.228, 5.505], [2.8, 2.884, 9.785], [8.967, 0.831, 7.184], [2.637, 5.057, 12.398], [6.098, 8.076, 10.536], [2.217, 0.596, 11.712], [7.81, 8.662, 6.801], [7.625, 8.585, 8.435], [8.738, 6.329, 10.72], [3.054, 6.178, 11.302], [6.639, 9.238, 9.572], [8.011, 5.58, 8.228], [2.859, 3.557, 5.767], [8.404, 7.239, 6.273], [9.991, 5.435, 10.113], [5.014, 1.647, 7.243], [0.697, 4.6, 10.688], [2.192, 9.687, 12.528], [6.356, 9.006, 6.169], [0.539, 3.223, 7.964], [4.599, 8.04, 7.968], [4.175, 2.278, 10.549], [6.286, 5.505, 10.489], [8.003, 9.316, 12.863], [5.016, 5.669, 5.919], [3.93, 6.607, 8.395], [7.3, 10.352, 10.544], [1.265, 7.386, 9.232], [4.471, 3.083, 11.912], [9.648, 1.973, 6.236], [4.716, 5.544, 7.497], [9.649, 9.485, 10.772], [10.43, 6.488, 8.952], [6.643, 5.344, 5.835], [5.637, 10.237, 8.758], [2.336, 6.854, 8.152], [2.965, 3.714, 7.378], [6.07, 1.26, 8.39], [5.55, 2.2, 9.643], [3.554, 10.47, 15.315], [10.417, 3.417, 6.446], [4.815, 8.59, 6.439], [1.417, 8.927, 13.753], [9.85, 0.458, 8.479], [8.464, 4.624, 15.301], [8.964, 1.24, 12.023], [1.05, 0.692, 10.506], [1.812, 7.132, 10.765], [3.967, 4.629, 5.172], [7.546, 1.38, 7.742], [0.984, 8.976, 9.044], [8.485, 10.25, 11.635], [3.644, 0.997, 6.654], [3.87, 9.921, 6.224], [9.304, 4.615, 6.215], [1.782, 1.922, 12.566], [1.226, 3.705, 5.463], [7.724, 5.357, 9.825], [5.838, 6.782, 11.486], [8.76, 9.914, 6.396], [3.258, 1.998, 5.407], [0.103, 10.148, 9.662], [3.298, 7.996, 17.29], [3.66, 0.773, 11.001], [8.837, 4.105, 9.979], [10.394, 9.418, 13.664], [2.073, 2.758, 8.331], [9.971, 4.167, 13.128], [3.281, 9.321, 21.006], [8.508, 4.02, 17.262], [8.49, 7.937, 19.107], [1.528, 8.207, 21.292], [1.531, 7.998, 19.14], [1.364, 0.256, 18.519], [3.64, 1.348, 14.538], [1.669, 4.173, 15.187], [1.497, 5.472, 18.879], [3.312, 0.098, 16.983], [5.109, 4.399, 15.153], [3.291, 1.434, 18.647], [3.315, 6.535, 18.711], [6.727, 10.42, 17.294], [10.279, 0.294, 22.394], [8.528, 4.392, 22.821], [5.027, 4.391, 22.828], [1.421, 7.34, 13.954], [8.53, 1.586, 22.769], [1.531, 9.646, 22.818], [5.096, 7.932, 19.141], [6.813, 2.772, 17.189], [3.297, 2.763, 17.14], [10.278, 9.322, 21.005], [8.528, 9.644, 22.82], [5.028, 6.834, 22.771], [3.28, 5.541, 22.397], [10.276, 1.544, 20.81], [3.281, 0.291, 22.397], [1.526, 6.835, 22.763], [8.499, 2.706, 19.163], [1.525, 1.587, 22.767], [10.281, 1.587, 18.74], [10.306, 6.654, 18.617], [10.265, 2.849, 17.178], [6.779, 0.292, 22.397], [3.281, 4.072, 21.006], [8.527, 2.956, 21.295], [8.852, 0.23, 18.499], [6.775, 4.072, 21.007], [3.28, 1.545, 20.815], [5.029, 9.642, 22.824], [1.602, 4.091, 17.289], [6.773, 6.795, 20.815], [4.922, 0.199, 18.907], [6.776, 9.323, 21.004], [1.583, 2.751, 19.133], [10.278, 6.794, 20.81], [8.527, 8.207, 21.294], [6.777, 5.54, 22.399], [1.65, 9.13, 17.403], [5.056, 5.397, 18.899], [8.356, 9.177, 17.328], [4.791, 9.458, 15.38], [5.078, 9.233, 17.424], [1.532, 4.393, 22.82], [3.28, 6.795, 20.813], [5.032, 1.585, 22.773], [8.607, 5.436, 18.727], [8.53, 6.833, 22.764], [4.994, 4.046, 17.277], [6.77, 6.566, 18.699], [10.28, 4.07, 21.005], [5.029, 8.204, 21.296], [1.53, 2.956, 21.293], [10.28, 5.541, 22.394], [10.337, 8.258, 17.197], [6.746, 1.399, 18.661], [8.583, 9.641, 15.458], [5.028, 2.954, 21.297], [6.777, 1.546, 20.813], [3.41, 3.444, 13.746], [4.311, 6.94, 12.02], [0.123, 5.613, 14.519], [3.303, 5.265, 17.132], [10.368, 2.82, 11.688], [8.882, 7.244, 14.431], [6.722, 5.286, 17.063], [10.469, 5.465, 16.876], [2.079, 9.618, 15.142], [6.839, 5.896, 14.841], [5.024, 2.703, 19.088], [6.717, 7.856, 17.069]]}, "structure_after_r2SCAN": {"cell_angstrom": [10.5, 10.5, 28.0], "elements": "O Si O Si O O O Si O O Si Si O O Si Si O Si O Si O O O O O O Si O O Si Si O Si O O O O O O O O O Si O Si Si Si Si O O O O O O O O Si Si O O O O Si Si O O Si O O O O Si O O Hf O Hf O O O O O O O Hf Hf O Hf O O O O O O O O O O O Hf O Hf O O O Hf Hf O Hf O Hf O O O O Hf O O O O O Hf Hf Hf O Hf O Hf O O O O O Hf Hf O Hf Hf Hf O Hf O Hf O Ce O Ce O Ce O O O O Ce O O", "tags": "100110101110011100010110001110011100100000011001011110001000101100111110121121111111111222122111222222212111222122212121222111112221211222211122111111111111", "positions_angstrom": [[6.786, 6.687, 12.757], [8.084, 5.656, 6.6], [2.458, 1.23, 7.796], [9.138, 9.148, 14.078], [3.865, 5.934, 9.871], [4.621, 7.228, 5.505], [2.822, 2.942, 9.766], [8.967, 0.831, 7.184], [2.581, 5.175, 12.404], [6.053, 8.101, 10.485], [2.332, 0.709, 11.637], [7.81, 8.662, 6.801], [7.625, 8.585, 8.435], [8.757, 6.333, 10.719], [3.072, 6.25, 11.292], [6.65, 9.255, 9.556], [8.011, 5.58, 8.228], [2.859, 3.557, 5.767], [8.404, 7.239, 6.273], [10.0, 5.433, 10.099], [5.014, 1.647, 7.243], [0.745, 4.651, 10.656], [2.392, 9.801, 12.44], [6.356, 9.006, 6.169], [0.539, 3.223, 7.964], [4.599, 8.04, 7.968], [4.242, 2.418, 10.504], [6.304, 5.512, 10.472], [8.11, 9.526, 12.884], [5.016, 5.669, 5.919], [3.93, 6.607, 8.395], [7.316, 10.368, 10.521], [1.263, 7.394, 9.223], [4.525, 3.311, 11.817], [9.648, 1.973, 6.236], [4.716, 5.544, 7.497], [9.706, 9.577, 10.786], [10.43, 6.488, 8.952], [6.643, 5.344, 5.835], [5.637, 10.237, 8.758], [2.336, 6.854, 8.152], [2.965, 3.714, 7.378], [6.07, 1.26, 8.39], [5.611, 2.272, 9.606], [3.782, 10.79, 15.2], [10.417, 3.417, 6.446], [4.815, 8.59, 6.439], [1.624, 9.156, 13.718], [9.85, 0.458, 8.479], [8.688, 4.997, 15.235], [8.981, 1.383, 11.893], [1.145, 0.74, 10.45], [1.84, 7.203, 10.759], [3.967, 4.629, 5.172], [7.546, 1.38, 7.742], [0.984, 8.976, 9.044], [8.525, 10.374, 11.577], [3.644, 0.997, 6.654], [3.87, 9.921, 6.224], [9.304, 4.615, 6.215], [1.88, 1.998, 12.525], [1.226, 3.705, 5.463], [7.748, 5.358, 9.821], [5.874, 6.811, 11.436], [8.76, 9.914, 6.396], [3.258, 1.998, 5.407], [0.157, 10.191, 9.649], [3.554, 8.463, 17.207], [3.785, 0.91, 10.97], [8.868, 4.115, 9.976], [10.602, 9.645, 13.58], [2.073, 2.758, 8.331], [10.173, 4.296, 13.16], [3.552, 9.853, 20.898], [8.765, 4.488, 17.206], [8.756, 8.45, 19.012], [1.8, 8.739, 21.183], [1.796, 8.506, 19.044], [1.621, 0.763, 18.386], [3.857, 1.637, 14.382], [1.915, 4.499, 15.136], [1.752, 5.977, 18.796], [3.562, 0.533, 16.849], [5.349, 4.78, 15.087], [3.546, 1.905, 18.532], [3.576, 7.021, 18.622], [6.982, 10.902, 17.187], [10.551, 0.826, 22.286], [8.799, 4.923, 22.712], [5.298, 4.923, 22.72], [1.662, 7.585, 13.974], [8.802, 2.117, 22.661], [1.803, 10.177, 22.71], [5.364, 8.439, 19.043], [7.076, 3.237, 17.098], [3.569, 3.211, 17.023], [10.55, 9.853, 20.897], [8.799, 10.175, 22.712], [5.3, 7.366, 22.663], [3.552, 6.073, 22.288], [10.547, 2.076, 20.702], [3.552, 0.822, 22.289], [1.797, 7.367, 22.655], [8.767, 3.226, 19.058], [1.796, 2.119, 22.659], [10.544, 2.076, 18.644], [10.57, 7.149, 18.514], [10.521, 3.322, 17.083], [7.051, 0.824, 22.288], [3.553, 4.603, 20.897], [8.799, 3.488, 21.186], [9.09, 0.752, 18.4], [7.046, 4.604, 20.899], [3.552, 2.076, 20.706], [5.301, 10.174, 22.716], [1.862, 4.56, 17.231], [7.045, 7.327, 20.706], [5.171, 0.694, 18.789], [7.048, 9.855, 20.896], [1.851, 3.258, 19.021], [10.55, 7.325, 20.702], [8.799, 8.739, 21.186], [7.049, 6.072, 22.29], [1.905, 9.598, 17.314], [5.319, 5.897, 18.821], [8.61, 9.663, 17.254], [5.035, 9.806, 15.277], [5.347, 9.699, 17.33], [1.803, 4.925, 22.712], [3.552, 7.326, 20.705], [5.304, 2.117, 22.665], [8.873, 5.951, 18.634], [8.802, 7.364, 22.656], [5.25, 4.507, 17.22], [7.034, 7.06, 18.612], [10.551, 4.601, 20.897], [5.3, 8.736, 21.187], [1.802, 3.487, 21.185], [10.551, 6.073, 22.285], [10.594, 8.745, 17.105], [7.013, 1.88, 18.556], [8.836, 10.034, 15.368], [5.299, 3.486, 21.189], [7.049, 2.078, 20.705], [3.591, 3.717, 13.72], [4.368, 6.916, 12.044], [0.315, 5.86, 14.422], [3.561, 5.724, 17.058], [10.477, 2.892, 11.73], [9.071, 7.551, 14.414], [6.974, 5.749, 16.996], [10.73, 5.917, 16.783], [2.301, 9.946, 15.051], [7.035, 6.259, 14.78], [5.283, 3.2, 18.983], [6.988, 8.341, 16.994]]}, "run_times": ["melt and quench of 2 cells with the learned potential PET-MAD, 64 runs (156 atoms): 2,606 to 5,207 s each on 4 vCPUs (AMD EPYC, Intel Xeon).", "r²SCAN relaxation, 128 runs (156 atoms): 310 to 4,120 s each on 16 vCPUs (AMD EPYC, Intel Xeon).", "HSE06 single point, 4 runs (156 atoms): 414 to 1,351 s each on 16 vCPUs (AMD EPYC)."]}